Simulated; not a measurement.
{"formula": "BaIn2(P2O7)2", "space_group": "C2/c", "property": "surface energy and band edges", "of": {"face": "(0 2 1)", "terminations": ["half a plane of O, with Ba (out of BaIn) at 0.23 Å, half a plane of O at 0.47 Å and O at 0.65 Å beneath it as cut", "half a plane of O, with In (out of BaIn) at 0.23 Å, half a plane of O at 0.47 Å and O at 0.66 Å beneath it as cut"]}, "method": {"name": "r²SCAN on a slab", "program": "dft"}, "notes": ["The cut isn't flat, but goes round some atoms.", "The cut breaks 8.3 Ba–O (2.82 to 3.35 Å) and 5.8 In–O (2.10 to 2.15 Å) bonds per nm², for the two new faces together.", "The slab's two sides differ, so its energy and stress are their means, and any pair of numbers is in the order of the terminations.", "The slab is bare and stoichiometric. A learned potential (PET-OMat) chose its cut.", "The remaining notes are on the crystal's structure and ground state.", "The gap in r²SCAN is typically 20 to 30% too narrow, by our tests."], "caution": "Some of these results are doubtful; see the notes after them.", "values": {"mean_surface_energy_J_per_m2": null, "ionisation_energy_eV": null, "electron_affinity_eV": null}, "structure": {"cell": {"a": 10.946, "b": 10.685, "c": 9.914, "beta": 103.54}, "sites": [["Ba", "4c", 0.25, 0.25, 0], ["In", "4a", 0, 0, 0], ["In", "4e", 0, 0.4462, 0.25], ["P", "8f", 0.0559, 0.309, 0.5605], ["P", "8f", 0.2245, 0.0449, 0.3002], ["O", "8f", 0.0158, 0.1785, 0.5941], ["O", "8f", 0.0373, 0.402, 0.9017], ["O", "8f", 0.0683, 0.3198, 0.4129], ["O", "8f", 0.1347, 0.0863, 0.1666], ["O", "8f", 0.1637, 0.0143, 0.418], ["O", "8f", 0.187, 0.4386, 0.2143], ["O", "8f", 0.1905, 0.3301, 0.6639]], "relaxed_in": "r²SCAN", "starting_structure": "a calculated one from the Materials Project", "slab": {"atoms": 210, "thickness_A": 23.4, "surface_cell": {"a": 10.95, "b": 11.46, "gamma": 74.0}}}, "ground_state": {"method": "r²SCAN", "program": "dft", "energy_above_hull_meV_per_atom": 0, "magnetic_order": "none"}, "notes_on_the_results": {"notes": ["As cut, the slab has an electric field inside, from a polar cut or from charge that passes between its sides, and it wasn't relaxed. Another termination of this face needn't have one. Such a field tilts a slab's levels, and makes its energy depend on its thickness. So its figures are unreliable, and none is given as a value."], "on_the_method": {"known_error": "None applies, since it gives no value."}}, "run_times": {"this_property": ["The learned potential PET-OMat, first guess at the structure, which DFT may not use (42 atoms): 12 s on 4 vCPUs (AMD EPYC).", "The learned potential PET-OMat, screening and relaxations of candidate slabs, 5 runs (at most 128 atoms): from 4.5 min (1 face) to 18 min (12 faces) on 16 vCPUs (AMD EPYC), summing to 45 min.", "r²SCAN relaxation in a fixed cell, 4 runs (4 k-points, cell with vacuum): from 64 s (84 atoms, 6 steps) to 5.8 min (210 atoms, 10 steps) on 16 vCPUs (AMD EPYC), summing to 13 min.", "r²SCAN single point, 23 runs: from 12 s (42 atoms, 24 k-points) to 25 min (210 atoms, 24 k-points, cell with vacuum) on 16 vCPUs (AMD EPYC), summing to 2.3 h.", "r²SCAN single point (42 atoms, 20 k-points): 35 s on 4 vCPUs (AMD EPYC).", "r²SCAN single point with band energies, 2 runs (bands at 14 k-points, cell with vacuum): 2.6 min (126 atoms, 6 k-points) and 6.8 min (210 atoms, 4 k-points) on 16 vCPUs (AMD EPYC).", "r²SCAN single point with band energies, 2 runs (42 atoms, bands at 1 k-point): 20 s (12 k-points) and 26 s (18 k-points) on 4 vCPUs (AMD EPYC).", "HSE06 single point (42 atoms, 12 k-points): 24 s on 16 vCPUs (AMD EPYC).", "HSE06 single point (84 atoms, 4 k-points, cell with vacuum): 3.2 min on 16 vCPUs (AMD EPYC).", "Together these used 56 vCPU-hours.", "These runs were for 6 cuts of its faces together."]}}